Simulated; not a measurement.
{"molecule": "TiO", "what": "The cross section and rate for the ionisation of titanium monoxide by electrons, with its polarisability, in the gas", "formula": "OTi", "about": "Each species is calculated as one molecule in vacuum, in its lowest form found. Molecules are chosen to fill series, and some have never been made.", "series": ["The ions of MO, in the gas", "The ions of Ti(O)Hₙ, in the gas", "The ions of TiOFₙ, in the gas", "The ions of TiOClₙ, in the gas", "The ions of TiOBrₙ, in the gas", "The ions of TiOIₙ, in the gas", "The ions of TiO(OH)ₙ, in the gas"], "method": {"structure": "The lowest form found of the neutral, a triplet, from starts that the learned potential OrbMol-v2 proposed. It was relaxed in ωB97X-D3(BJ), in PySCF.", "cross_section": "The binary-encounter-Bethe (BEB) model of Kim and Rudd (Phys. Rev. A 50, 3954), a formula with no fitted constant, on the binding and kinetic energies of Hartree–Fock orbitals from PySCF 2.15.1. Those are in def2-TZVP. The level with the largest share (98%) of the orbital that ωB97X-D3(BJ)'s ion lacks is moved to ωB97M-V's vertical ionisation energy, as is any that lies above that, and the others keep Hartree–Fock's energies, which are often too deep. The rates depend strongly on those levels, so they're rougher than the peak. It's the total over all the ions that a collision gives, but leaves out excitation followed by autoionisation. Orbitals of like energies are listed together. Atoms beyond Ne have that basis uncontracted, and SBKJC core potentials, after Huo and Kim (Chem. Phys. Lett. 319, 576). Ionisation from those cores is left out.", "on_G₀W₀'s_levels": "The same sum, on ωB97X-D3(BJ)'s orbitals in that basis, with their binding energies from PySCF's G₀W₀ (density-fitted, by analytic continuation), and with no level moved. Each estimates a band of the photoelectron spectrum, without spin–orbit coupling, though beyond about 20 eV a real band often breaks up into satellites. Levels that DFT puts deeper than 40 eV only keep DFT's energies, and are marked so. A level's make-up is Löwdin's, in the free atoms' orbitals. Each spin has levels of its own, which only roughly stand for the ion's multiplets.", "dipole_and_polarisability": "ωB97M-V without its VV10 term, in PySCF, with all electrons in x2c-TZVPPall and diffuse functions. The polarisability is the electronic part alone, from the dipole in small static fields."}, "checks_against_measurements": ["On 1 measured peak cross section of a transition metal's compound, BEB on Hartree–Fock's levels is off by 0.30 Å² (2.0%), but that is too few to judge. BEB on G₀W₀'s levels is off by 9.7%.", "The rates, and the cross sections away from the peak, aren't checked.", "On 23 measured first photoelectron bands of transition metals' compounds (mostly closed shells), G₀W₀ is off by a mean of 0.25 eV (2.6%) and at most 0.7 eV, which passes the limit of 5% that was set beforehand. Their deeper levels aren't checked.", "On 16 measured polarisabilities (of hydrides, halides, three metallocenes and OsO4), ωB97M-V is off by a mean of 0.31 Å³ (3.6%), which passes the limit of 6% that was set beforehand, as do its trends. It had no case like this one, so this counts as unchecked."], "vertical_ionisation_energy_eV": {"ωB97M-V": 6.82, "PBE0-D3(BJ)": 7.01, "r²SCAN-D4": 7.03, "B2GP-PLYP-D3(BJ)": 6.79, "CCSD(T)": 6.83}, "Hartree–Fock_orbitals_[binding_eV,kinetic_eV,electrons]": [[7.1, 11.5, 1, "moved to the ionisation energy"], [11.7, 55.2, 2], [11.9, 74.9, 1], [12.1, 105.3, 1], [12.6, 58.4, 2], [13.0, 72.9, 1], [30.5, 83.4, 1], [31.8, 85.8, 1], [47.8, 65.6, 2], [50.0, 62.8, 1], [51.5, 64.6, 3], [78.6, 36.8, 1], [81.2, 36.8, 1], [557.6, 794.6, 2]], "BEB_cross_section_Å²": {"8 eV": 0.347, "10 eV": 0.892, "12 eV": 1.33, "15 eV": 2.27, "20 eV": 3.5, "30 eV": 4.8, "50 eV": 5.63, "70 eV": 5.77, "100 eV": 5.58, "200 eV": 4.52, "500 eV": 2.75, "1000 eV": 1.69}, "its_peak": {"eV": 68, "Å²": 5.77}, "BEB_rate_coefficient_for_Maxwellian_electrons_m³_per_s": {"kT = 2 eV": {"value": 9.4e-16, "with_the_methods'_highest_and_lowest_ionisation_energies": [8.1e-16, 9.6e-16]}, "kT = 3 eV": {"value": 4.1e-15, "with_the_methods'_highest_and_lowest_ionisation_energies": [3.7e-15, 4.2e-15]}, "kT = 5 eV": {"value": 1.6e-14, "with_the_methods'_highest_and_lowest_ionisation_energies": [1.5e-14, 1.6e-14]}, "kT = 10 eV": {"value": 5.7e-14, "with_the_methods'_highest_and_lowest_ionisation_energies": [5.5e-14, 5.7e-14]}}, "on_G₀W₀'s_levels": {"G₀W₀_levels_[binding_eV,kinetic_eV,electrons,make-up]": [[7.0, 15.0, 1, "84% Ti 4s"], [8.3, 101.1, 1, "95% Ti 3d"], [11.5, 61.1, 4, "78% O 2p, 20% Ti 3d"], [11.5, 77.3, 2, "73% O 2p"], [26.1, 86.3, 1, "83% O 2s"], [26.6, 86.8, 1, "83% O 2s"], [42.2, 64.8, 2, "100% Ti 3p", "DFT's"], [43.9, 63.8, 4, "97% Ti 3p", "DFT's"], [68.4, 36.5, 2, "98% Ti 3s", "DFT's"], [521.7, 793.8, 2, "100% O 1s", "DFT's"]], "BEB_cross_section_Å²": {"8 eV": 0.231, "10 eV": 0.772, "12 eV": 1.33, "15 eV": 2.39, "20 eV": 3.7, "30 eV": 5.13, "50 eV": 6.14, "70 eV": 6.35, "100 eV": 6.2, "200 eV": 5.06, "500 eV": 3.09, "1000 eV": 1.9}, "its_peak": {"eV": 72, "Å²": 6.36}, "BEB_rate_coefficient_for_Maxwellian_electrons_m³_per_s": {"kT = 2 eV": 8.3e-16, "kT = 3 eV": 4e-15, "kT = 5 eV": 1.7e-14, "kT = 10 eV": 6e-14}, "agreement": "Its first level, at 7.04 eV, is 3% above ωB97M-V's vertical ionisation energy. Its peak is 10% above that on Hartree–Fock's levels, and its rate at kT = 3 eV is 4% below theirs."}, "in_ωB97M-V": {"dipole_moment_D": 3.54, "mean_polarisability_Å³": 13.7}, "atoms_in_ωB97X-D3(BJ)_Å": "Ti 0.000 0.000 0.000; O -1.594 0.054 -0.118", "run_times": ["ωB97X-D3(BJ) relaxations of a neutral species, with its vibrations, and its single points in four functionals and with spin–orbit coupling, and its ions at that structure, its Hartree–Fock orbitals and its dipole in small fields, in PySCF (2 atoms): 188 s on 4 vCPUs (AMD EPYC).", "ωB97X-D3(BJ) single points of a neutral and its cation, with the neutral's Hartree–Fock orbitals and G0W0 levels, in PySCF (2 atoms): 17 s on 4 vCPUs (Intel Xeon)."]}